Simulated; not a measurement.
{"material": "amorphous Er₂Mg₂O₅ on GaN", "family": "amorphous insulators on GaN and silicon carbide", "design": {"channel": "GaN", "host": "Mg", "guest": "Er", "share": 0.5, "nitrogen": 0}, "what": "one periodic stack of amorphous Er₂Mg₂O₅ and GaN(0001), with two interfaces", "formula": "Er26Ga120Mg26H18N120O74", "method": "Quenched from the melt with the learned potential PET-MAD, and partly relaxed in r²SCAN (our DFT code) with the channel's inner planes held. The barriers use this stack's line-up, HSE06 edges for the channel, and dielectric-dependent PBE0 edges for the vibrating glass. The channel is two mirrored halves, whose backs are capped with hydrogen and face each other across a gap.", "check_against_measurements": {"summary": "Barriers for holes were compared with 18 photoemission values from three groups, mostly of simple oxides on GaN. A change of insulator within one group's values was 0.63 eV off, against 1.03 eV for predicting no change, but among the metal oxides alone it was hardly better than predicting no change. Barriers for electrons failed the same check (1.6 eV off, no better than no change), and oxynitrides, the interface's own dipole and the other properties are unchecked.", "properties": {"barrier for holes": {"bar": "missed, with an error in a change of 0.63 eV, where 0.5 was allowed and predicting no change gives 1.03", "least_change_taken_as_resolved": "0.65 eV"}}, "failed": {"barrier for electrons": "an error in a change of 1.63 eV, against a bar of 0.50 and 1.60 for predicting no change"}}, "known_limit": "Against 12 measured cases on GaN and SiC, ten of this method's conduction edges were within about 0.8 eV, as often high as low. MgO's was about 3 eV too low, and that of an oxide of Al and Ti 1.5 eV too high. So a change in the barrier for electrons between insulators was no better than predicting none. Where our DFT code holds a lanthanide's 4f shell in the core, it uses pslibrary's PAW files with an added f projector. That projector was set by agreement with VASP, so a repeat in VASP isn't wholly independent.", "caveats": ["The learned potential treated Er as Y. DFT has Er with its 4f shell in the core, so the edges leave out any 4f levels.", "By our own rule, a cell is partly crystallised if its cations' strongest Bragg peak is over half a perfect crystal's. Glassy ones have 0.15 to 0.4 of it, and some lie between.", "The hybrid's gaps of these glasses can miss those of real films by about 2 eV either way. Silica's is 9.9 eV against a measured 8.9 (Afanas'ev and Stesmans, 2000), and MgO's barriers on GaN are 2.3 eV for holes and 0.1 for electrons, against a measured 1.2 and 2.8 (Supardan and colleagues, 2019)."], "against_photoemission": "This very pair wasn't compared. In the check's MgO on GaN, the insulator's conduction edge over the channel's valence edge is 2.91 eV below one group's measured value, and the barrier for holes is 1.12 eV above one group's measured value. This design may miss by another amount.", "quench_ps": 13.8, "partly_crystallised": false, "strongest_bragg_peak_of_the_cations": 0.371, "barriers_ev": {"electrons": 0.811, "holes": 1.726}, "r2scan_gap_at_one_k_point_ev": 2.164, "largest_force_left_ev_angstrom": 0.11, "structure_from_learned_potential": {"lattice_angstrom": [[9.567, 5.524, 0.0], [-9.567, 5.524, 0.0], [0.0, 0.0, 47.334]], "sites_fractional": [["Ga", 0.0015, 0.5019, 0.595], ["Ga", 0.1665, 0.8324, 0.592], ["Ga", 0.0034, 0.0047, 0.5934], ["Ga", 0.1721, 0.337, 0.595], ["Ga", 0.3291, 0.6698, 0.5909], ["Ga", 0.3354, 0.1668, 0.5936], ["Ga", 0.5006, 0.5006, 0.5911], ["Ga", 0.6566, 0.8227, 0.5923], ["Ga", 0.5082, 0.0015, 0.591], ["Ga", 0.6745, 0.3383, 0.5921], ["Ga", 0.8346, 0.6672, 0.5939], ["Ga", 0.8382, 0.1712, 0.5917], ["N", 0.1616, 0.6657, 0.5783], ["N", 0.3366, 0.0005, 0.5797], ["N", 0.1698, 0.1693, 0.5798], ["N", 0.3335, 0.5022, 0.579], ["N", 0.4989, 0.8323, 0.5777], ["N", 0.5028, 0.3324, 0.5795], ["N", 0.6691, 0.6653, 0.5786], ["N", 0.8301, 0.9965, 0.5809], ["N", 0.6724, 0.1714, 0.5783], ["N", 0.8384, 0.5038, 0.5791], ["N", 0.0008, 0.837, 0.5797], ["N", 0.0055, 0.3372, 0.5799], ["Ga", 0.1651, 0.666, 0.5376], ["Ga", 0.3336, 0.0002, 0.5382], ["Ga", 0.1671, 0.1674, 0.5385], ["Ga", 0.3327, 0.4997, 0.538], ["Ga", 0.4999, 0.833, 0.5371], ["Ga", 0.5003, 0.3327, 0.5381], ["Ga", 0.6675, 0.6665, 0.5377], ["Ga", 0.8329, 0.9993, 0.5385], ["Ga", 0.6676, 0.1677, 0.5374], ["Ga", 0.8348, 0.501, 0.5382], ["Ga", 0.9998, 0.8336, 0.5384], ["Ga", 0.0016, 0.3348, 0.5385], ["N", 0.0, 0.5, 0.5244], ["N", 0.1667, 0.8333, 0.5244], ["N", 0.0, 0.0, 0.5244], ["N", 0.1667, 0.3333, 0.5244], ["N", 0.3333, 0.6667, 0.5244], ["N", 0.3333, 0.1667, 0.5244], ["N", 0.5, 0.5, 0.5244], ["N", 0.6667, 0.8333, 0.5244], ["N", 0.5, 0.0, 0.5244], ["N", 0.6667, 0.3333, 0.5244], ["N", 0.8333, 0.6667, 0.5244], ["N", 0.8333, 0.1667, 0.5244], ["Ga", 0.0, 0.5, 0.483], ["Ga", 0.1667, 0.8333, 0.483], ["Ga", 0.0, 0.0, 0.483], ["Ga", 0.1667, 0.3333, 0.483], ["Ga", 0.3333, 0.6667, 0.483], ["Ga", 0.3333, 0.1667, 0.483], ["Ga", 0.5, 0.5, 0.483], ["Ga", 0.6667, 0.8333, 0.483], ["Ga", 0.5, 0.0, 0.483], ["Ga", 0.6667, 0.3333, 0.483], ["Ga", 0.8333, 0.6667, 0.483], ["Ga", 0.8333, 0.1667, 0.483], ["N", 0.1667, 0.6667, 0.4695], ["N", 0.3333, 1.0, 0.4695], ["N", 0.1667, 0.1667, 0.4695], ["N", 0.3333, 0.5, 0.4695], ["N", 0.5, 0.8333, 0.4695], ["N", 0.5, 0.3333, 0.4695], ["N", 0.6667, 0.6667, 0.4695], ["N", 0.8333, 1.0, 0.4695], ["N", 0.6667, 0.1667, 0.4695], ["N", 0.8333, 0.5, 0.4695], ["N", 0.0, 0.8333, 0.4695], ["N", 1.0, 0.3333, 0.4695], ["Ga", 0.1667, 0.6667, 0.4282], ["Ga", 0.3333, 1.0, 0.4282], ["Ga", 0.1667, 0.1667, 0.4282], ["Ga", 0.3333, 0.5, 0.4282], ["Ga", 0.5, 0.8333, 0.4282], ["Ga", 0.5, 0.3333, 0.4282], ["Ga", 0.6667, 0.6667, 0.4282], ["Ga", 0.8333, 1.0, 0.4282], ["Ga", 0.6667, 0.1667, 0.4282], ["Ga", 0.8333, 0.5, 0.4282], ["Ga", 0.0, 0.8333, 0.4282], ["Ga", 1.0, 0.3333, 0.4282], ["N", 0.0, 0.5, 0.4146], ["N", 0.1667, 0.8333, 0.4146], ["N", 0.0, 0.0, 0.4146], ["N", 0.1667, 0.3333, 0.4146], ["N", 0.3333, 0.6667, 0.4146], ["N", 0.3333, 0.1667, 0.4146], ["N", 0.5, 0.5, 0.4146], ["N", 0.6667, 0.8333, 0.4146], ["N", 0.5, 0.0, 0.4146], ["N", 0.6667, 0.3333, 0.4146], ["N", 0.8333, 0.6667, 0.4146], ["N", 0.8333, 0.1667, 0.4146], ["Ga", 0.0, 0.5, 0.3733], ["Ga", 0.1667, 0.8333, 0.3733], ["Ga", 0.0, 0.0, 0.3733], ["Ga", 0.1667, 0.3333, 0.3733], ["Ga", 0.3333, 0.6667, 0.3733], ["Ga", 0.3333, 0.1667, 0.3733], ["Ga", 0.5, 0.5, 0.3733], ["Ga", 0.6667, 0.8333, 0.3733], ["Ga", 0.5, 0.0, 0.3733], ["Ga", 0.6667, 0.3333, 0.3733], ["Ga", 0.8333, 0.6667, 0.3733], ["Ga", 0.8333, 0.1667, 0.3733], ["N", 0.1667, 0.6667, 0.3598], ["N", 0.3333, 1.0, 0.3598], ["N", 0.1667, 0.1667, 0.3598], ["N", 0.3333, 0.5, 0.3598], ["N", 0.5, 0.8333, 0.3598], ["N", 0.5, 0.3333, 0.3598], ["N", 0.6667, 0.6667, 0.3598], ["N", 0.8333, 1.0, 0.3598], ["N", 0.6667, 0.1667, 0.3598], ["N", 0.8333, 0.5, 0.3598], ["N", 0.0, 0.8333, 0.3598], ["N", 1.0, 0.3333, 0.3598], ["H", 0.3333, 1.0, 0.3382], ["H", 0.1667, 0.1667, 0.3382], ["H", 0.3333, 0.5, 0.3382], ["H", 0.5, 0.8333, 0.3382], ["H", 0.6667, 0.6667, 0.3382], ["H", 0.6667, 0.1667, 0.3382], ["H", 0.8333, 0.5, 0.3382], ["H", 0.0, 0.8333, 0.3382], ["H", 1.0, 0.3333, 0.3382], ["Ga", 0.0019, 0.5001, 0.9992], ["Ga", 0.1705, 0.8368, 0.0089], ["Ga", 0.0038, 0.0087, 0.9994], ["Ga", 0.1669, 0.3374, 0.9998], ["Ga", 0.3345, 0.6688, 0.9971], ["Ga", 0.3358, 0.1716, 0.0009], ["Ga", 0.5015, 0.5035, 0.0013], ["Ga", 0.669, 0.8332, 0.9985], ["Ga", 0.5077, 0.0019, 0.9988], ["Ga", 0.6718, 0.3373, 0.0], ["Ga", 0.8418, 0.6736, 0.0004], ["Ga", 0.8347, 0.1693, 0.9986], ["N", 0.1681, 0.6679, 0.0136], ["N", 0.3393, 0.0041, 0.0134], ["N", 0.1697, 0.1714, 0.014], ["N", 0.3336, 0.504, 0.0136], ["N", 0.5011, 0.8329, 0.0127], ["N", 0.5037, 0.3356, 0.0139], ["N", 0.6725, 0.6697, 0.0136], ["N", 0.8343, 0.0018, 0.013], ["N", 0.6696, 0.17, 0.0137], ["N", 0.8385, 0.505, 0.0135], ["N", 0.0053, 0.842, 0.0144], ["N", 0.0001, 0.335, 0.0137], ["Ga", 0.1671, 0.6639, 0.0555], ["Ga", 0.3371, 0.0031, 0.0557], ["Ga", 0.1668, 0.1675, 0.0548], ["Ga", 0.333, 0.5003, 0.0545], ["Ga", 0.5001, 0.8328, 0.0539], ["Ga", 0.5013, 0.3342, 0.0549], ["Ga", 0.6673, 0.6675, 0.0547], ["Ga", 0.8328, 0.0003, 0.0542], ["Ga", 0.6678, 0.1673, 0.0545], ["Ga", 0.8339, 0.5002, 0.0546], ["Ga", 0.9984, 0.8345, 0.0559], ["Ga", 0.9996, 0.3329, 0.0546], ["N", 0.0, 0.5, 0.0684], ["N", 0.1667, 0.8333, 0.0684], ["N", 0.0, 0.0, 0.0684], ["N", 0.1667, 0.3333, 0.0684], ["N", 0.3333, 0.6667, 0.0684], ["N", 0.3333, 0.1667, 0.0684], ["N", 0.5, 0.5, 0.0684], ["N", 0.6667, 0.8333, 0.0684], ["N", 0.5, 0.0, 0.0684], ["N", 0.6667, 0.3333, 0.0684], ["N", 0.8333, 0.6667, 0.0684], ["N", 0.8333, 0.1667, 0.0684], ["Ga", 0.0, 0.5, 0.1097], ["Ga", 0.1667, 0.8333, 0.1097], ["Ga", 0.0, 0.0, 0.1097], ["Ga", 0.1667, 0.3333, 0.1097], ["Ga", 0.3333, 0.6667, 0.1097], ["Ga", 0.3333, 0.1667, 0.1097], ["Ga", 0.5, 0.5, 0.1097], ["Ga", 0.6667, 0.8333, 0.1097], ["Ga", 0.5, 0.0, 0.1097], ["Ga", 0.6667, 0.3333, 0.1097], ["Ga", 0.8333, 0.6667, 0.1097], ["Ga", 0.8333, 0.1667, 0.1097], ["N", 0.1667, 0.6667, 0.1233], ["N", 0.3333, 1.0, 0.1233], ["N", 0.1667, 0.1667, 0.1233], ["N", 0.3333, 0.5, 0.1233], ["N", 0.5, 0.8333, 0.1233], ["N", 0.5, 0.3333, 0.1233], ["N", 0.6667, 0.6667, 0.1233], ["N", 0.8333, 1.0, 0.1233], ["N", 0.6667, 0.1667, 0.1233], ["N", 0.8333, 0.5, 0.1233], ["N", 0.0, 0.8333, 0.1233], ["N", 1.0, 0.3333, 0.1233], ["Ga", 0.1667, 0.6667, 0.1646], ["Ga", 0.3333, 1.0, 0.1646], ["Ga", 0.1667, 0.1667, 0.1646], ["Ga", 0.3333, 0.5, 0.1646], ["Ga", 0.5, 0.8333, 0.1646], ["Ga", 0.5, 0.3333, 0.1646], ["Ga", 0.6667, 0.6667, 0.1646], ["Ga", 0.8333, 1.0, 0.1646], ["Ga", 0.6667, 0.1667, 0.1646], ["Ga", 0.8333, 0.5, 0.1646], ["Ga", 0.0, 0.8333, 0.1646], ["Ga", 1.0, 0.3333, 0.1646], ["N", 0.0, 0.5, 0.1781], ["N", 0.1667, 0.8333, 0.1781], ["N", 0.0, 0.0, 0.1781], ["N", 0.1667, 0.3333, 0.1781], ["N", 0.3333, 0.6667, 0.1781], ["N", 0.3333, 0.1667, 0.1781], ["N", 0.5, 0.5, 0.1781], ["N", 0.6667, 0.8333, 0.1781], ["N", 0.5, 0.0, 0.1781], ["N", 0.6667, 0.3333, 0.1781], ["N", 0.8333, 0.6667, 0.1781], ["N", 0.8333, 0.1667, 0.1781], ["Ga", 0.0, 0.5, 0.2195], ["Ga", 0.1667, 0.8333, 0.2195], ["Ga", 0.0, 0.0, 0.2195], ["Ga", 0.1667, 0.3333, 0.2195], ["Ga", 0.3333, 0.6667, 0.2195], ["Ga", 0.3333, 0.1667, 0.2195], ["Ga", 0.5, 0.5, 0.2195], ["Ga", 0.6667, 0.8333, 0.2195], ["Ga", 0.5, 0.0, 0.2195], ["Ga", 0.6667, 0.3333, 0.2195], ["Ga", 0.8333, 0.6667, 0.2195], ["Ga", 0.8333, 0.1667, 0.2195], ["N", 0.1667, 0.6667, 0.233], ["N", 0.3333, 1.0, 0.233], ["N", 0.1667, 0.1667, 0.233], ["N", 0.3333, 0.5, 0.233], ["N", 0.5, 0.8333, 0.233], ["N", 0.5, 0.3333, 0.233], ["N", 0.6667, 0.6667, 0.233], ["N", 0.8333, 1.0, 0.233], ["N", 0.6667, 0.1667, 0.233], ["N", 0.8333, 0.5, 0.233], ["N", 0.0, 0.8333, 0.233], ["N", 1.0, 0.3333, 0.233], ["H", 0.3333, 1.0, 0.2546], ["H", 0.1667, 0.1667, 0.2546], ["H", 0.3333, 0.5, 0.2546], ["H", 0.5, 0.8333, 0.2546], ["H", 0.6667, 0.6667, 0.2546], ["H", 0.6667, 0.1667, 0.2546], ["H", 0.8333, 0.5, 0.2546], ["H", 0.0, 0.8333, 0.2546], ["H", 1.0, 0.3333, 0.2546], ["O", 0.0206, 0.6804, 0.6816], ["Mg", 0.1891, 0.184, 0.6561], ["O", 0.0485, 0.8717, 0.9146], ["O", 0.9955, 0.3322, 0.912], ["Er", 0.001, 0.8393, 0.6565], ["Er", 0.6245, 0.6056, 0.8194], ["Mg", 0.6784, 0.995, 0.9406], ["O", 0.5509, 0.859, 0.909], ["Er", 0.4471, 0.2511, 0.8263], ["O", 0.6449, 0.062, 0.7963], ["O", 0.1759, 0.3338, 0.6339], ["Mg", 0.8466, 0.1648, 0.8914], ["O", 0.1538, 0.5042, 0.8404], ["Mg", 0.7225, 0.9855, 0.7669], ["O", 0.8449, 0.668, 0.6324], ["O", 0.8363, 0.1721, 0.9598], ["Mg", 0.1746, 0.8327, 0.706], ["Er", 0.2579, 0.5496, 0.7886], ["Er", 0.1175, 0.1216, 0.7726], ["Mg", 0.7273, 0.1545, 0.8329], ["O", 0.5798, 0.9763, 0.7398], ["O", 0.2154, 0.1981, 0.9117], ["O", 0.5397, 0.3633, 0.9103], ["O", 0.5864, 0.1934, 0.8488], ["O", 0.8723, 0.3738, 0.693], ["O", 0.8459, 0.0146, 0.9125], ["O", 0.2955, 0.9637, 0.7382], ["O", 0.314, 0.6652, 0.959], ["Mg", 0.1663, 0.6662, 0.6542], ["Er", 0.9006, 0.7286, 0.8789], ["O", 0.3564, 0.0365, 0.9031], ["O", 0.4991, 0.664, 0.6977], ["O", 0.5378, 0.0141, 0.6294], ["O", 0.7709, 0.0824, 0.6864], ["O", 0.1417, 0.6825, 0.7353], ["O", 0.2631, 0.222, 0.8524], ["O", 0.3228, 0.8188, 0.6843], ["Er", 0.6999, 0.3795, 0.8779], ["O", 0.3337, 0.8046, 0.7857], ["O", 0.0364, 0.8649, 0.7811], ["O", 0.8545, 0.8732, 0.6865], ["O", 0.7151, 0.8365, 0.7947], ["Mg", 0.0028, 0.1796, 0.9383], ["O", 0.6926, 0.5045, 0.6828], ["Er", 0.4314, 0.6239, 0.6527], ["O", 0.3817, 0.8529, 0.8487], ["Mg", 0.177, 0.4912, 0.9353], ["Er", 0.382, 0.3835, 0.886], ["Er", 0.5109, 0.8447, 0.8166], ["O", 0.1811, 0.5197, 0.6851], ["Mg", 0.4784, 0.6943, 0.9363], ["O", 0.688, 0.1931, 0.9061], ["O", 0.0027, 0.0166, 0.6335], ["Mg", 0.1995, 0.0422, 0.8829], ["Mg", 0.8491, 0.343, 0.9393], ["O", 0.56, 0.4486, 0.8544], ["O", 0.8408, 0.1755, 0.6313], ["O", 0.0105, 0.0583, 0.818], ["Mg", 0.7002, 0.85, 0.8871], ["Mg", 0.1706, 0.0432, 0.9378], ["O", 0.904, 0.2538, 0.8543], ["O", 0.3234, 0.5614, 0.7463], ["O", 0.7269, 0.6343, 0.7487], ["O", 0.7668, 0.7695, 0.8517], ["Er", 0.046, 0.6795, 0.9336], ["O", 0.5729, 0.4148, 0.7964], ["Mg", 0.6225, 0.4352, 0.7576], ["Er", 0.698, 0.6701, 0.7043], ["Mg", 0.849, 0.8154, 0.7674], ["Er", 0.169, 0.7033, 0.8553], ["Er", 0.0103, 0.3318, 0.6607], ["O", 0.4978, 0.5025, 0.9629], ["O", 0.3632, 0.3246, 0.6846], ["O", 0.526, 0.0165, 0.9607], ["O", 0.0027, 0.5032, 0.6346], ["O", 0.3522, 0.5062, 0.9166], ["O", 0.3335, 0.1712, 0.9618], ["Mg", 0.0139, 0.4428, 0.8767], ["Er", 0.3902, 0.7595, 0.7228], ["O", 0.1421, 0.6302, 0.8983], ["O", 0.442, 0.621, 0.8142], ["O", 0.562, 0.2469, 0.7422], ["O", 0.3393, 0.1648, 0.6331], ["O", 0.0118, 0.0195, 0.9607], ["Mg", 0.0336, 0.5451, 0.7068], ["Er", 0.7906, 0.971, 0.6504], ["O", 0.6239, 0.7949, 0.6314], ["O", 0.6854, 0.3498, 0.9609], ["O", 0.6712, 0.8275, 0.9597], ["O", 0.0741, 0.2121, 0.6895], ["Er", 0.1003, 0.275, 0.835], ["O", 0.8496, 0.5243, 0.914], ["Mg", 0.1185, 0.9554, 0.8184], ["O", 0.2581, 0.2385, 0.7399], ["Er", 0.3574, 0.1588, 0.7127], ["O", 0.3137, 0.6841, 0.629], ["O", 0.151, 0.3213, 0.7914], ["O", 0.7357, 0.7151, 0.9094], ["Er", 0.2593, 0.4013, 0.7119], ["O", 0.1061, 0.8751, 0.8553], ["O", 0.1978, 0.0002, 0.6831], ["Er", 0.505, 0.1712, 0.9365], ["Mg", 0.8484, 0.5181, 0.6567], ["Mg", 0.1701, 0.8118, 0.7655], ["O", 0.0122, 0.5028, 0.9603], ["Mg", 0.8589, 0.8643, 0.9382], ["Er", 0.504, 0.9895, 0.882], ["Mg", 0.9167, 0.0519, 0.7078], ["O", 0.1677, 0.8311, 0.6313], ["O", 0.6853, 0.9724, 0.8522], ["O", 0.5352, 0.167, 0.6796], ["Er", 0.3602, 0.9828, 0.653], ["Er", 0.4639, 0.05, 0.7695], ["Er", 0.6879, 0.1902, 0.7107], ["Mg", 0.3284, 0.3464, 0.9449], ["Er", 0.6837, 0.5407, 0.939], ["O", 0.8755, 0.7009, 0.9619], ["Er", 0.5283, 0.3597, 0.6545], ["Mg", 0.8212, 0.9347, 0.8293], ["O", 0.1608, 0.3334, 0.9611], ["Mg", 0.6789, 0.1793, 0.6469], ["O", 0.8996, 0.0096, 0.7495], ["O", 0.9086, 0.5474, 0.8596], ["O", 0.6964, 0.3484, 0.6316], ["O", 0.4925, 0.4983, 0.6297], ["O", 0.3014, 0.085, 0.7974]]}, "structure_after_r2scan": {"lattice_angstrom": [[9.567, 5.524, 0.0], [-9.567, 5.524, 0.0], [0.0, 0.0, 47.334]], "sites_fractional": [["Ga", 0.9989, 0.5004, 0.595], ["Ga", 0.1652, 0.8316, 0.5926], ["Ga", 0.0022, 0.003, 0.5935], ["Ga", 0.1685, 0.3343, 0.595], ["Ga", 0.3269, 0.6666, 0.5916], ["Ga", 0.3335, 0.1653, 0.594], ["Ga", 0.4982, 0.4997, 0.5919], ["Ga", 0.6587, 0.8257, 0.592], ["Ga", 0.5044, 1.0, 0.5916], ["Ga", 0.6709, 0.3367, 0.5926], ["Ga", 0.8332, 0.6662, 0.5938], ["Ga", 0.8355, 0.1701, 0.5922], ["N", 0.1607, 0.6649, 0.5787], ["N", 0.3344, 0.9995, 0.5798], ["N", 0.1683, 0.1678, 0.5799], ["N", 0.3314, 0.5002, 0.5792], ["N", 0.4972, 0.8311, 0.5783], ["N", 0.5004, 0.3322, 0.5799], ["N", 0.667, 0.6647, 0.579], ["N", 0.8306, 0.9977, 0.5806], ["N", 0.6696, 0.1698, 0.5787], ["N", 0.8356, 0.5018, 0.5794], ["N", 0.9999, 0.8358, 0.5798], ["N", 0.0027, 0.3358, 0.58], ["Ga", 0.1651, 0.666, 0.5379], ["Ga", 0.3332, 0.0001, 0.5383], ["Ga", 0.1671, 0.1673, 0.5386], ["Ga", 0.3325, 0.4995, 0.5382], ["Ga", 0.4995, 0.8329, 0.5375], ["Ga", 0.5, 0.3328, 0.5383], ["Ga", 0.6672, 0.6663, 0.5379], ["Ga", 0.8332, 0.9997, 0.5385], ["Ga", 0.6673, 0.1675, 0.5378], ["Ga", 0.8344, 0.5006, 0.5384], ["Ga", 0.9998, 0.8336, 0.5384], ["Ga", 0.0012, 0.3347, 0.5386], ["N", 0.0, 0.5, 0.5244], ["N", 0.1667, 0.8333, 0.5244], ["N", 0.0, 0.0, 0.5244], ["N", 0.1667, 0.3333, 0.5244], ["N", 0.3333, 0.6667, 0.5244], ["N", 0.3333, 0.1667, 0.5244], ["N", 0.5, 0.5, 0.5244], ["N", 0.6667, 0.8333, 0.5244], ["N", 0.5, 0.0, 0.5244], ["N", 0.6667, 0.3333, 0.5244], ["N", 0.8333, 0.6667, 0.5244], ["N", 0.8333, 0.1667, 0.5244], ["Ga", 0.0, 0.5, 0.483], ["Ga", 0.1667, 0.8333, 0.483], ["Ga", 0.0, 0.0, 0.483], ["Ga", 0.1667, 0.3333, 0.483], ["Ga", 0.3333, 0.6667, 0.483], ["Ga", 0.3333, 0.1667, 0.483], ["Ga", 0.5, 0.5, 0.483], ["Ga", 0.6667, 0.8333, 0.483], ["Ga", 0.5, 0.0, 0.483], ["Ga", 0.6667, 0.3333, 0.483], ["Ga", 0.8333, 0.6667, 0.483], ["Ga", 0.8333, 0.1667, 0.483], ["N", 0.1667, 0.6667, 0.4695], ["N", 0.3333, 1.0, 0.4695], ["N", 0.1667, 0.1667, 0.4695], ["N", 0.3333, 0.5, 0.4695], ["N", 0.5, 0.8333, 0.4695], ["N", 0.5, 0.3333, 0.4695], ["N", 0.6667, 0.6667, 0.4695], ["N", 0.8333, 1.0, 0.4695], ["N", 0.6667, 0.1667, 0.4695], ["N", 0.8333, 0.5, 0.4695], ["N", 0.0, 0.8333, 0.4695], ["N", 1.0, 0.3333, 0.4695], ["Ga", 0.1667, 0.6667, 0.4282], ["Ga", 0.3333, 1.0, 0.4282], ["Ga", 0.1667, 0.1667, 0.4282], ["Ga", 0.3333, 0.5, 0.4282], ["Ga", 0.5, 0.8333, 0.4282], ["Ga", 0.5, 0.3333, 0.4282], ["Ga", 0.6667, 0.6667, 0.4282], ["Ga", 0.8333, 1.0, 0.4282], ["Ga", 0.6667, 0.1667, 0.4282], ["Ga", 0.8333, 0.5, 0.4282], ["Ga", 0.0, 0.8333, 0.4282], ["Ga", 1.0, 0.3333, 0.4282], ["N", 0.0, 0.5, 0.4146], ["N", 0.1667, 0.8333, 0.4146], ["N", 0.0, 0.0, 0.4146], ["N", 0.1667, 0.3333, 0.4146], ["N", 0.3333, 0.6667, 0.4146], ["N", 0.3333, 0.1667, 0.4146], ["N", 0.5, 0.5, 0.4146], ["N", 0.6667, 0.8333, 0.4146], ["N", 0.5, 0.0, 0.4146], ["N", 0.6667, 0.3333, 0.4146], ["N", 0.8333, 0.6667, 0.4146], ["N", 0.8333, 0.1667, 0.4146], ["Ga", 0.0, 0.5, 0.3733], ["Ga", 0.1667, 0.8333, 0.3733], ["Ga", 0.0, 0.0, 0.3733], ["Ga", 0.1667, 0.3333, 0.3733], ["Ga", 0.3333, 0.6667, 0.3733], ["Ga", 0.3333, 0.1667, 0.3733], ["Ga", 0.5, 0.5, 0.3733], ["Ga", 0.6667, 0.8333, 0.3733], ["Ga", 0.5, 0.0, 0.3733], ["Ga", 0.6667, 0.3333, 0.3733], ["Ga", 0.8333, 0.6667, 0.3733], ["Ga", 0.8333, 0.1667, 0.3733], ["N", 0.1667, 0.6667, 0.3598], ["N", 0.3333, 1.0, 0.3598], ["N", 0.1667, 0.1667, 0.3598], ["N", 0.3333, 0.5, 0.3598], ["N", 0.5, 0.8333, 0.3598], ["N", 0.5, 0.3333, 0.3598], ["N", 0.6667, 0.6667, 0.3598], ["N", 0.8333, 1.0, 0.3598], ["N", 0.6667, 0.1667, 0.3598], ["N", 0.8333, 0.5, 0.3598], ["N", 0.0, 0.8333, 0.3598], ["N", 1.0, 0.3333, 0.3598], ["H", 0.3333, 1.0, 0.3382], ["H", 0.1667, 0.1667, 0.3382], ["H", 0.3333, 0.5, 0.3382], ["H", 0.5, 0.8333, 0.3382], ["H", 0.6667, 0.6667, 0.3382], ["H", 0.6667, 0.1667, 0.3382], ["H", 0.8333, 0.5, 0.3382], ["H", 0.0, 0.8333, 0.3382], ["H", 1.0, 0.3333, 0.3382], ["Ga", 0.9982, 0.4964, 0.9985], ["Ga", 0.1676, 0.8338, 0.0086], ["Ga", 0.9986, 0.0046, 0.9996], ["Ga", 0.1632, 0.3328, 0.9993], ["Ga", 0.3305, 0.6646, 0.9967], ["Ga", 0.3326, 0.1677, 0.0006], ["Ga", 0.498, 0.5003, 0.0005], ["Ga", 0.6648, 0.8291, 0.9983], ["Ga", 0.5038, 0.9984, 0.9985], ["Ga", 0.667, 0.3327, 0.9993], ["Ga", 0.8371, 0.6684, 0.9997], ["Ga", 0.8301, 0.1652, 0.9986], ["N", 0.1645, 0.6643, 0.0132], ["N", 0.3366, 0.0012, 0.0133], ["N", 0.1663, 0.1674, 0.0137], ["N", 0.3302, 0.4998, 0.0132], ["N", 0.4974, 0.8293, 0.0124], ["N", 0.5003, 0.3328, 0.0135], ["N", 0.669, 0.6659, 0.0133], ["N", 0.8301, 0.9984, 0.013], ["N", 0.6659, 0.1667, 0.0135], ["N", 0.8347, 0.5005, 0.013], ["N", 0.0011, 0.8375, 0.0138], ["N", 0.9972, 0.3318, 0.0132], ["Ga", 0.1667, 0.6634, 0.0552], ["Ga", 0.3368, 0.0027, 0.0555], ["Ga", 0.1664, 0.1673, 0.0547], ["Ga", 0.3327, 0.4999, 0.0542], ["Ga", 0.4997, 0.8324, 0.0538], ["Ga", 0.5009, 0.334, 0.0546], ["Ga", 0.6667, 0.667, 0.0544], ["Ga", 0.832, 0.9999, 0.0542], ["Ga", 0.6672, 0.167, 0.0544], ["Ga", 0.8334, 0.4997, 0.0543], ["Ga", 0.9977, 0.834, 0.0557], ["Ga", 0.9993, 0.3325, 0.0543], ["N", 0.0, 0.5, 0.0684], ["N", 0.1667, 0.8333, 0.0684], ["N", 0.0, 0.0, 0.0684], ["N", 0.1667, 0.3333, 0.0684], ["N", 0.3333, 0.6667, 0.0684], ["N", 0.3333, 0.1667, 0.0684], ["N", 0.5, 0.5, 0.0684], ["N", 0.6667, 0.8333, 0.0684], ["N", 0.5, 0.0, 0.0684], ["N", 0.6667, 0.3333, 0.0684], ["N", 0.8333, 0.6667, 0.0684], ["N", 0.8333, 0.1667, 0.0684], ["Ga", 0.0, 0.5, 0.1097], ["Ga", 0.1667, 0.8333, 0.1097], ["Ga", 0.0, 0.0, 0.1097], ["Ga", 0.1667, 0.3333, 0.1097], ["Ga", 0.3333, 0.6667, 0.1097], ["Ga", 0.3333, 0.1667, 0.1097], ["Ga", 0.5, 0.5, 0.1097], ["Ga", 0.6667, 0.8333, 0.1097], ["Ga", 0.5, 0.0, 0.1097], ["Ga", 0.6667, 0.3333, 0.1097], ["Ga", 0.8333, 0.6667, 0.1097], ["Ga", 0.8333, 0.1667, 0.1097], ["N", 0.1667, 0.6667, 0.1233], ["N", 0.3333, 1.0, 0.1233], ["N", 0.1667, 0.1667, 0.1233], ["N", 0.3333, 0.5, 0.1233], ["N", 0.5, 0.8333, 0.1233], ["N", 0.5, 0.3333, 0.1233], ["N", 0.6667, 0.6667, 0.1233], ["N", 0.8333, 1.0, 0.1233], ["N", 0.6667, 0.1667, 0.1233], ["N", 0.8333, 0.5, 0.1233], ["N", 0.0, 0.8333, 0.1233], ["N", 1.0, 0.3333, 0.1233], ["Ga", 0.1667, 0.6667, 0.1646], ["Ga", 0.3333, 1.0, 0.1646], ["Ga", 0.1667, 0.1667, 0.1646], ["Ga", 0.3333, 0.5, 0.1646], ["Ga", 0.5, 0.8333, 0.1646], ["Ga", 0.5, 0.3333, 0.1646], ["Ga", 0.6667, 0.6667, 0.1646], ["Ga", 0.8333, 1.0, 0.1646], ["Ga", 0.6667, 0.1667, 0.1646], ["Ga", 0.8333, 0.5, 0.1646], ["Ga", 0.0, 0.8333, 0.1646], ["Ga", 1.0, 0.3333, 0.1646], ["N", 0.0, 0.5, 0.1781], ["N", 0.1667, 0.8333, 0.1781], ["N", 0.0, 0.0, 0.1781], ["N", 0.1667, 0.3333, 0.1781], ["N", 0.3333, 0.6667, 0.1781], ["N", 0.3333, 0.1667, 0.1781], ["N", 0.5, 0.5, 0.1781], ["N", 0.6667, 0.8333, 0.1781], ["N", 0.5, 0.0, 0.1781], ["N", 0.6667, 0.3333, 0.1781], ["N", 0.8333, 0.6667, 0.1781], ["N", 0.8333, 0.1667, 0.1781], ["Ga", 0.0, 0.5, 0.2195], ["Ga", 0.1667, 0.8333, 0.2195], ["Ga", 0.0, 0.0, 0.2195], ["Ga", 0.1667, 0.3333, 0.2195], ["Ga", 0.3333, 0.6667, 0.2195], ["Ga", 0.3333, 0.1667, 0.2195], ["Ga", 0.5, 0.5, 0.2195], ["Ga", 0.6667, 0.8333, 0.2195], ["Ga", 0.5, 0.0, 0.2195], ["Ga", 0.6667, 0.3333, 0.2195], ["Ga", 0.8333, 0.6667, 0.2195], ["Ga", 0.8333, 0.1667, 0.2195], ["N", 0.1667, 0.6667, 0.233], ["N", 0.3333, 1.0, 0.233], ["N", 0.1667, 0.1667, 0.233], ["N", 0.3333, 0.5, 0.233], ["N", 0.5, 0.8333, 0.233], ["N", 0.5, 0.3333, 0.233], ["N", 0.6667, 0.6667, 0.233], ["N", 0.8333, 1.0, 0.233], ["N", 0.6667, 0.1667, 0.233], ["N", 0.8333, 0.5, 0.233], ["N", 0.0, 0.8333, 0.233], ["N", 1.0, 0.3333, 0.233], ["H", 0.3333, 1.0, 0.2546], ["H", 0.1667, 0.1667, 0.2546], ["H", 0.3333, 0.5, 0.2546], ["H", 0.5, 0.8333, 0.2546], ["H", 0.6667, 0.6667, 0.2546], ["H", 0.6667, 0.1667, 0.2546], ["H", 0.8333, 0.5, 0.2546], ["H", 0.0, 0.8333, 0.2546], ["H", 1.0, 0.3333, 0.2546], ["O", 0.0125, 0.6737, 0.6816], ["Mg", 0.1813, 0.1776, 0.6563], ["O", 0.0401, 0.8599, 0.9147], ["O", 0.9833, 0.3241, 0.9114], ["Er", 0.9979, 0.8337, 0.657], ["Er", 0.6097, 0.5978, 0.8205], ["Mg", 0.6657, 0.9834, 0.9403], ["O", 0.5403, 0.8455, 0.9084], ["Er", 0.436, 0.2504, 0.8251], ["O", 0.6288, 0.0474, 0.7962], ["O", 0.1608, 0.3209, 0.6336], ["Mg", 0.8359, 0.1561, 0.8906], ["O", 0.1341, 0.5003, 0.8356], ["Mg", 0.7057, 0.9694, 0.7669], ["O", 0.8454, 0.668, 0.6321], ["O", 0.8247, 0.1637, 0.9597], ["Mg", 0.1667, 0.8246, 0.7067], ["Er", 0.2471, 0.5404, 0.788], ["Er", 0.1021, 0.1126, 0.7728], ["Mg", 0.7111, 0.1442, 0.8324], ["O", 0.5614, 0.9616, 0.7399], ["O", 0.2116, 0.1792, 0.9099], ["O", 0.5272, 0.3502, 0.9102], ["O", 0.5694, 0.1844, 0.848], ["O", 0.8537, 0.3606, 0.6919], ["O", 0.8352, 0.0059, 0.9121], ["O", 0.2823, 0.9566, 0.739], ["O", 0.306, 0.6509, 0.9587], ["Mg", 0.1641, 0.6601, 0.6551], ["Er", 0.8868, 0.7115, 0.878], ["O", 0.3528, 0.0191, 0.9029], ["O", 0.498, 0.6662, 0.698], ["O", 0.5265, 0.0124, 0.63], ["O", 0.755, 0.0679, 0.6875], ["O", 0.1294, 0.6729, 0.7356], ["O", 0.2594, 0.2449, 0.8478], ["O", 0.3161, 0.8126, 0.6846], ["Er", 0.6805, 0.3652, 0.877], ["O", 0.3225, 0.7936, 0.786], ["O", 0.0258, 0.8581, 0.782], ["O", 0.8524, 0.8683, 0.6864], ["O", 0.7002, 0.8222, 0.7951], ["Mg", 0.9857, 0.1683, 0.9387], ["O", 0.6824, 0.5073, 0.6817], ["Er", 0.4544, 0.6449, 0.6525], ["O", 0.3695, 0.8373, 0.8491], ["Mg", 0.166, 0.4771, 0.9355], ["Er", 0.3678, 0.365, 0.8854], ["Er", 0.4953, 0.8331, 0.8163], ["O", 0.1643, 0.5081, 0.6865], ["Mg", 0.4678, 0.6797, 0.9357], ["O", 0.6737, 0.1802, 0.9052], ["O", 0.9999, 0.009, 0.6336], ["Mg", 0.1836, 0.0032, 0.8863], ["Mg", 0.8359, 0.3323, 0.9386], ["O", 0.5506, 0.4406, 0.8548], ["O", 0.8344, 0.1714, 0.6319], ["O", 0.9987, 0.0543, 0.8181], ["Mg", 0.6917, 0.8391, 0.8871], ["Mg", 0.1567, 0.0348, 0.9391], ["O", 0.8909, 0.2462, 0.8534], ["O", 0.3078, 0.5475, 0.7453], ["O", 0.7221, 0.6261, 0.7476], ["O", 0.7594, 0.7612, 0.8516], ["Er", 0.0271, 0.6631, 0.9321], ["O", 0.563, 0.4145, 0.7963], ["Mg", 0.6131, 0.4272, 0.7577], ["Er", 0.694, 0.6696, 0.7046], ["Mg", 0.838, 0.8039, 0.7682], ["Er", 0.1571, 0.6943, 0.8527], ["Er", 0.0062, 0.3316, 0.6602], ["O", 0.4911, 0.4957, 0.9618], ["O", 0.3533, 0.3146, 0.6856], ["O", 0.5167, 0.0093, 0.9602], ["O", 0.9978, 0.4989, 0.6345], ["O", 0.3385, 0.4904, 0.9152], ["O", 0.3266, 0.1618, 0.9613], ["Mg", 0.9925, 0.4351, 0.8755], ["Er", 0.3785, 0.7452, 0.7226], ["O", 0.1192, 0.6244, 0.895], ["O", 0.4296, 0.6123, 0.8137], ["O", 0.5491, 0.2345, 0.7428], ["O", 0.3359, 0.1618, 0.6335], ["O", 0.9978, 0.0097, 0.9607], ["Mg", 0.0175, 0.5343, 0.7071], ["Er", 0.7993, 0.9762, 0.6516], ["O", 0.6348, 0.8063, 0.6313], ["O", 0.6731, 0.3398, 0.9601], ["O", 0.6629, 0.8193, 0.9594], ["O", 0.0592, 0.2035, 0.6885], ["Er", 0.0871, 0.2726, 0.8329], ["O", 0.835, 0.5103, 0.9129], ["Mg", 0.1085, 0.9525, 0.8188], ["O", 0.2333, 0.221, 0.7388], ["Er", 0.3452, 0.1499, 0.7138], ["O", 0.311, 0.6711, 0.6299], ["O", 0.1329, 0.3125, 0.7896], ["O", 0.7276, 0.7026, 0.9089], ["Er", 0.2427, 0.3875, 0.7113], ["O", 0.0912, 0.8601, 0.8549], ["O", 0.1918, 0.9941, 0.6837], ["Er", 0.4943, 0.1595, 0.9354], ["Mg", 0.8394, 0.5136, 0.6567], ["Mg", 0.1572, 0.8021, 0.766], ["O", 0.0036, 0.495, 0.9594], ["Mg", 0.8465, 0.8515, 0.9381], ["Er", 0.4964, 0.9754, 0.8815], ["Mg", 0.9077, 0.0443, 0.7088], ["O", 0.1669, 0.8297, 0.6319], ["O", 0.6706, 0.9625, 0.8519], ["O", 0.5247, 0.1618, 0.6807], ["Er", 0.3533, 0.9806, 0.6545], ["Er", 0.4506, 0.0375, 0.7694], ["Er", 0.6736, 0.1772, 0.7108], ["Mg", 0.3226, 0.3368, 0.944], ["Er", 0.6729, 0.5272, 0.938], ["O", 0.8638, 0.6869, 0.9608], ["Er", 0.5175, 0.355, 0.6556], ["Mg", 0.8087, 0.9264, 0.8291], ["O", 0.1527, 0.3202, 0.9604], ["Mg", 0.6718, 0.1755, 0.648], ["O", 0.8878, 0.9998, 0.7503], ["O", 0.8826, 0.531, 0.8582], ["O", 0.6846, 0.3437, 0.6322], ["O", 0.4885, 0.4986, 0.6307], ["O", 0.2927, 0.0802, 0.7977]]}, "definitions": "The barrier for holes is the channel's valence edge less the insulator's, and that for electrons is the insulator's conduction edge less the channel's. By our own rule, the glass's valence edge passes over one filled level for every 20 anions, which in oxides usually puts it 0.2 to 0.7 eV under the highest, and with nitrogen can put it further. Its conduction edge passes over up to as many empty levels that are spread over fewer than ten atoms.", "run_times": ["r²SCAN and HSE06 on the channel's crystal in our DFT code (4 atoms): 11 s on 16 vCPUs (Intel Xeon).", "melt, quench and vibrations of the glass with PET-MAD, 6 runs (108 atoms): 2,392 to 3,002 s each on 4 vCPUs (AMD EPYC).", "r²SCAN relaxation of the glass in our DFT code, 6 runs (108 atoms): 88 to 420 s each on 16 vCPUs (AMD EPYC, Intel Xeon).", "levels of the glass in our DFT code, once with HSE06 and twice with dielectric-dependent PBE0, 6 runs (108 atoms): 273 to 500 s each on 16 vCPUs (AMD EPYC, Intel Xeon).", "melt and quench of the insulator on the channel with PET-MAD, 10 runs (294 atoms): 1,045 to 2,207 s each on 16 vCPUs (AMD EPYC).", "r²SCAN relaxation of the stack in our DFT code, 10 runs (384 atoms): 454 to 1,208 s each on 16 vCPUs (AMD EPYC, Intel Xeon)."]}